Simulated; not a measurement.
{"formula": "CaIrZn3", "space_group": "P4/nmm", "property": "surface energy and work function", "of": {"face": "(0 0 1)", "terminations": ["Zn, with 2 Ca at 1.00 Å beneath it as cut", "Ir, with 4 Zn at 1.13 Å beneath it as cut"]}, "method": {"name": "r²SCAN on a slab", "program": "dft", "known_error": "In our r²SCAN tests, work functions were 0.2 eV too low on average and up to 0.7 (37 faces of 16 crystals), and five elements' mean surface energies within 21% of measurement; compounds' are untested."}, "notes": ["The surface stress is rough: in our test on one face of a metal, it went from 0.8 to 1.9 N/m with the mesh and the thickness.", "The cut breaks 21.3 Ca–Zn (3.35 Å), 10.7 Ca–Ir (3.38 Å), 10.7 Zn–Zn (2.67 Å) and 5.3 Ir–Zn (2.43 to 2.69 Å) bonds per nm², for the two new faces together.", "The slab's two sides differ, so its energy and stress are their means, and any pair of numbers is in the order of the terminations.", "The slab is bare and stoichiometric. A learned potential (PET-OMat) chose its cut and starting positions, from which r²SCAN relaxed it, with its middle held. A reconstruction may have been missed, and no other thickness was tried.", "The values leave out spin–orbit coupling."], "structure": {"origin_choice": 2, "cell": {"a": 6.128, "c": 5.12}, "sites": [["Ca", "2a", 0.75, 0.25, 0], ["Ir", "2c", 0.25, 0.25, 0.2792], ["Zn", "2c", 0.25, 0.25, 0.804], ["Zn", "4e", 0, 0, 0.5]], "relaxed_in": "r²SCAN", "starting_structure": "a calculated one from the Open Quantum Materials Database", "slab": {"atoms": 30, "thickness_A": 15.4, "surface_cell": {"a": 6.13, "b": 6.13, "gamma": 90.0}}}, "values": {"mean_surface_energy_J_per_m2": 1.22, "work_function_eV": [3.5, 4.19], "mean_tensile_surface_stress_averaged_over_directions_N_per_m": 0.6, "outer_atoms_move_out_from_slab_middle_A": [{"Zn": 0.02}, {"Ir": -0.26}]}, "ground_state": {"method": "r²SCAN", "program": "dft", "energy_above_hull_meV_per_atom": 40, "magnetic_order": "none"}, "notes_on_the_results": {"notes": ["Another cut of this face gives 1.31 J/m², as the mean of its two sides."]}, "run_times": {"this_property": ["The learned potential PET-OMat, first guess at the structure, which DFT may not use (10 atoms): 9 s on 4 vCPUs (AMD EPYC).", "The learned potential PET-OMat, screening and relaxations of candidate slabs, 3 runs (at most 112 atoms): from 49 s (1 face) to 6.7 min (12 faces) on 16 vCPUs, summing to 8.7 min.", "r²SCAN relaxation in a fixed cell, 6 runs (cell with vacuum): from 34 s (30 atoms, 36 k-points, 5 steps) to 5.1 min (30 atoms, 40 k-points, 16 steps) on 16 vCPUs (Intel Xeon), summing to 11 min.", "r²SCAN single point, 10 runs: from 15 s (10 atoms, 1,053 k-points) to 2.5 min (30 atoms, 77 k-points, cell with vacuum) on 16 vCPUs (Intel Xeon), summing to 10 min.", "Together these used 8.1 vCPU-hours.", "These runs were for 6 cuts of its faces together."]}}